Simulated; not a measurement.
{"formula": "Ce2MgGe2", "space_group": "P4/mbm", "property": "a calculation that gave no result", "of": {"calculation": "a sum over the Fermi surface"}, "method": {"name": "a sum over the Fermi surface, for the crystal as relaxed in r²SCAN", "program": "dft"}, "notes": ["The remaining notes are on the crystal's structure and ground state.", "r²SCAN leaves the 4f electron of trivalent Ce at the Fermi level, which can make an insulator a metal. A partly filled 4f shell has several states in r²SCAN, and a calculation can end in one that is up to 0.1 eV per atom above the lowest.", "r²SCAN can give a metal moments that are too large, or that the real one lacks, and can choose the wrong order."], "caution": "The crystal's structure or ground state is in some doubt; see the notes after the results.", "structure": {"cell": {"a": 7.493, "c": 4.439}, "sites": [["Ce", "4g", 0.1783, 0.6783, 0], ["Mg", "2b", 0, 0, 0.5], ["Ge", "4h", 0.3801, 0.8801, 0.5]], "relaxed_in": "r²SCAN", "starting_structure": "a measured one from the Crystallography Open Database"}, "ground_state": {"method": "r²SCAN", "program": "dft", "energy_above_hull_meV_per_atom": 0, "magnetic_order": "antiferromagnetic", "kind_of_order_is_decided_in_this_method": false}, "notes_on_the_results": {"notes": ["It was stopped before it finished.", "The remaining notes are on the crystal's structure and ground state.", "The magnetic order is undecided, since the states that were compared may fill their orbitals differently."]}, "run_times": {"this_calculation": ["r²SCAN single point with band energies, with its SCF unconverged, 40 runs (40 atoms, 100 k-points, spin-polarised): from 33 min (bands at 73 k-points) to 98 min (bands at 319 k-points) on 16 vCPUs, summing to 35 h.", "r²SCAN single point with band energies, 17 runs (40 atoms, 100 k-points, spin-polarised): from 81 min to 3.5 h (both of those: bands at 73 k-points) on 32 vCPUs, summing to 37 h.", "BoltzTraP2, band interpolation and Boltzmann transport, 4 runs (40 atoms): from 3 s (40 bands, 73 irreducible k-points) to 6 s (40 bands, 481 irreducible k-points) on 4 vCPUs, summing to 19 s.", "Together these used 1742 vCPU-hours."]}}